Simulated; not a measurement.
{"formula": "Na3CuTi2S6", "space_group": "C2/m", "property": "effective masses", "method": {"name": "r²SCAN without spin–orbit coupling or phonons, as the bare bands' conductivity masses, averaged over each edge's carriers at 300 K", "program": "The DFT code and BoltzTraP2 26.3.1"}, "notes": ["A carrier's mass is the harmonic mean over directions.", "The distance to the next band is the least at one k-point, among the states within 0.1 eV of the edge.", "Coordinates of k are in the reciprocal axes of the conventional cell.", "The remaining notes are on the crystal's structure and ground state.", "r²SCAN puts Cu's and Ag's filled d levels too high, so such a compound's gap is typically 0.6 to 1.1 eV too narrow, and can close."], "caution": "Some of these results are doubtful; see the notes after them.", "values": {"electron_mass_mₑ": 2.1, "electron_masses_by_direction_mₑ": {"at 3° from the normal to the bc plane": 1.4, "along b": 1.9, "at 3° from c": 4.8}, "electron_density_of_states_mass_mₑ": 6.6, "effective_density_of_conduction_states_at_300_K_per_cm3": 4.2e+20, "conduction_bottom_at": "zone-boundary point k = (0, 1, 0)", "distance_to_the_next_conduction_band_eV": 0.0, "hole_mass_mₑ": 1.1, "hole_masses_by_direction_mₑ": {"along a": 0.71, "along b": 0.77, "normal to the ab plane": 6.5}, "hole_density_of_states_mass_mₑ": 1.8, "effective_density_of_valence_states_at_300_K_per_cm3": 6e+19, "valence_top_at": "zone-boundary point k = (0, 1, 0)", "distance_to_the_next_valence_band_eV": 0.18}, "structure": {"cell": {"a": 6.251, "b": 10.856, "c": 6.805, "beta": 107.82}, "sites": [["Na", "2a", 0, 0, 0], ["Na", "4g", 0, 0.3384, 0], ["Cu", "2d", 0, 0.5, 0.5], ["Ti", "4h", 0, 0.168, 0.5], ["S", "4i", 0.2247, 0, 0.7063], ["S", "8j", 0.2424, 0.3271, 0.7086]], "relaxed_in": "r²SCAN", "starting_structure": "a calculated one from the Alexandria database"}, "ground_state": {"method": "r²SCAN", "program": "dft", "energy_above_hull_meV_per_atom": 57, "magnetic_order": "none"}, "notes_on_the_results": {"notes": ["The gap of these bands, 0.49 eV, is well under HSE06's with spin–orbit coupling, 1.15, so their edges may be other states than the real ones, or have other shapes."], "on_the_method": {"known_error": "These bands' gap is far from HSE06's, which our tests don't cover, and a light band's mass can then be off by a factor of two or more."}}, "run_times": {"this_property": ["r²SCAN single point with band energies, 5 runs (12 atoms, 108 k-points): from 4 s (bands at 77 k-points) to 23 s (bands at 297 k-points) on 16 vCPUs, summing to 85 s.", "BoltzTraP2, band interpolation and Boltzmann transport (12 atoms, 6 bands, 602 irreducible k-points): 6 s on 4 vCPUs (AMD EPYC).", "Together these used 23 vCPU-minutes."]}}